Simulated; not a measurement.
{"formula": "AlCl3", "space_group": "C2/m", "property": "dielectric response", "method": {"name": "r²SCAN perturbation theory for the field, and r²SCAN+rVV10 finite displacements for the vibrations, at 0 K", "program": "dft", "known_error": "In our tests against measurements, in r²SCAN, electronic permittivities of main-group and closed-shell compounds were typically 4% too high (65 crystals), and static ones under 20 were 4% off (85, mostly measured at room temperature)."}, "notes": ["The indices and the reflectance, at normal incidence, hold well below the gap and above the vibrations, and the polarisability is by Clausius and Mossotti's relation. A single permittivity is a mean over directions, and the single index and the reflectance follow from the mean electronic permittivity. The principal indices are listed lowest first, and the birefringence is their spread.", "Tensors have x along a and y in the plane of a and b, and a Born tensor is that of the atom at its site's listed position, with a row for each direction of the field. An element's sites are numbered in the structure's order.", "The listed frequencies are harmonic, at Γ and transverse, with each degenerate set given once. Stability away from Γ wasn't calculated.", "The remaining notes are on the crystal's structure and ground state.", "The gap of a halide in r²SCAN+rVV10 is typically 25 to 35% too narrow, by our tests."], "values": {"static_permittivity": 5.42, "electronic_permittivity": 2.98, "ionic_permittivity": 2.44, "refractive_index": 1.73, "principal_refractive_indices": [1.663, 1.759, 1.759], "birefringence": 0.097, "reflectance_below_the_gap": 0.071, "electronic_polarisability_Å3_per_formula_unit": 8.39, "static_permittivity_tensor": [[6.44, 0, -0.01], [0, 6.44, 0], [-0.01, 0, 3.4]], "electronic_permittivity_tensor": [[3.1, 0, -0.01], [0, 3.09, 0], [-0.01, 0, 2.76]], "born_charges_e": [{"site": "Al", "mean": 2.88, "tensor": [[3.23, 0, -0.01], [0, 3.23, 0], [-0.01, 0, 2.19]]}, {"site": "Cl1", "mean": -0.96, "tensor": [[-0.68, 0, -0.19], [0, -1.47, 0], [-0.22, 0, -0.72]]}, {"site": "Cl2", "mean": -0.96, "tensor": [[-1.27, -0.34, 0.1], [-0.34, -0.88, -0.17], [0.11, -0.2, -0.73]]}], "infrared_active_frequencies_cm-1": [142, 177, 179, 248, 248, 308, 321, 323, 448], "permittivity_that_each_adds": [0.0, 0.29, 0.3, 0.04, 0.04, 0.02, 0.79, 0.76, 0.21], "other_optical_frequencies_cm-1": [119, 121, 174, 176, 200, 204, 256, 257, 309, 314, 391, 391], "highest_polar_longitudinal_frequency_cm-1": 496}, "measured": ["Measured: refractive index 1.56 (at 589 nm)."], "structure": {"cell": {"a": 5.924, "b": 10.254, "c": 6.12, "beta": 108.36}, "sites": [["Al", "4g", 0, 0.1665, 0], ["Cl", "4i", 0.2165, 0, 0.2294], ["Cl", "8j", 0.2478, 0.1783, 0.7727]], "relaxed_in": "r²SCAN+rVV10", "starting_structure": "a measured one from the Crystallography Open Database"}, "ground_state": {"method": "r²SCAN+rVV10", "program": "dft", "energy_above_hull_meV_per_atom": 0, "magnetic_order": "none"}, "notes_on_the_results": {"notes": ["Light that passes straight through the layers has indices of 1.759 and 1.759, which differ by 0.000.", "For a field straight across the layers the static permittivity is 3.40. Of the 2.44 that the ions add to the mean permittivity, 0.79 comes from the vibration at 321 cm⁻¹ (kinetic energy 67% Al and 33% Cl), 0.76 from that at 323 cm⁻¹ (65% Al and 35% Cl) and 0.30 from that at 179 cm⁻¹ (87% Cl and 13% Al). The lowest vibration that adds 0.1 or more is at 177 cm⁻¹ (87% Cl and 13% Al), and adds 0.29. The polar vibrations' mean frequency, weighted by what each adds and taken over inverse squares, is 260 cm⁻¹.", "The lowest optical vibration's kinetic energy is 100% Cl, and the highest one's 77% Al and 23% Cl.", "The structure's symmetry forbids piezoelectricity."]}, "run_times": {"this_property": ["r²SCAN+rVV10 finite-difference Γ-point phonons with their ground state (8 atoms, 60 k-points): 42 s on 4 vCPUs (AMD EPYC 9R45).", "r²SCAN DFPT permittivity and Born charges with their ground state (8 atoms, 60 k-points, further k-points of its own for the field's response): 12 s on 4 vCPUs (Intel Xeon 6975P-C).", "Together these used 3.6 vCPU-minutes."]}}